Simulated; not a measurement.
{"step": "Al(CH3)3F* → Al(CH3)3* + F*", "face": "γ-TiAl(110)", "about": "Part of a network of reactions for the thermal atomic layer deposition of TiAl on itself. The slab was cut from the crystal at rev-vdW-DF2's lattice (a = 2.808, c = 4.064 Å), and is 8.4 Å thick, with its lowest 57% of atoms held and Al outermost. Its indices are those of the usual four-atom cell, whose a is √2 times that one. In rev-vdW-DF2 it had the lowest surface energy, by only 1 to 3%, of 8 endings of 5 low-index faces that aren't polar, each in its smallest cell, at chemical potentials midway between those of the film's equilibria with its two neighbouring solids. In rev-vdW-DF2's tests of this slab with Cl, CO and an adatom, a finer k-mesh than the energies' moved an energy of adsorption by up to 0.02 eV (1.3%), a wider cell (where the site was the same) by 0.02 eV (1.4%), and more held layers by 0.09 eV (6.0%), where the percentages are of those energies' mean size. The film is taken to be this form of the crystal, though it may grow in another, or be amorphous. The clean slab has no moment in rev-vdW-DF2, but r²SCAN+rVV10 has a magnetic state that is 5 meV an atom lower, which isn't used.", "method": "Plane-wave PAW DFT in our DFT code. rev-vdW-DF2 made the structures and vibrations, from starts that learned potentials proposed, and r²SCAN+rVV10, optB88-vdW and RPBE are single points on those structures. optB88-vdW is close kin to rev-vdW-DF2, so their agreement shows little, and RPBE has no dispersion, so it binds large fragments too weakly. A star marks what is adsorbed. Each fragment is alone in its cell on a clean face, where a film that grows is crowded and rough. Energies are electronic, with no zero-point energy unless they say so. The slab is Al48Ti36, with its lowest 48 atoms held, in a cell of 1.37 nm² by 27.5 Å, with a dipole correction. Its k-mesh is 2×2 shifted for structures and 3×3 for energies, which are extrapolated from a Gaussian smearing of 0.2 eV. Each energy had a search for lower electronic states. rev-vdW-DF2's also tested for a magnet, and the other methods have spin only where it found one. Wavenumbers are with the slab held still, so by the reduced mass the stretch of a bond to one of its atoms is too low, by up to about half where that atom is much the lighter. Reactants and products are each at their lowest found, and apart, from runs that aren't among those timed here. For a metal complex that any cycle doses, a whole silane, H2, O2, O3 and N2O, that is only among the forms in which it lands from the gas. Atoms count as bonded within 1.22 times the sum of their covalent radii plus 0.1 Å, and hollows of different stacking aren't told apart.", "search": "The learned potential PET-MAD began 18 scans and 40 guesses with the bonds half made, and refined the lowest, which it also tried at 24 other places. Another learned potential climbed from 32 copies of the lowest tops. DFT tried 3 of the lowest paths, and a lower one may exist. Moves between sites and conformers are taken to be faster than the step. One calculator jumped between all these structures, which is the likely cause of any warning on its trajectory's energy.", "known_errors": ["Against 15 barriers of small molecules on Ru, Rh, Ir and NiAl, derived from measurements (three are those of functionals that match molecular beams, one of them RPBE), the mean absolute error was 0.41 eV (46% of the mean size) in rev-vdW-DF2, 0.50 (55%) in r²SCAN+rVV10, 0.35 (39%) in optB88-vdW and 0.16 (18%) in RPBE. On average rev-vdW-DF2 put the 7 from the gas 0.56 eV (77%) too low, the 5 splittings on the surface 0.29 eV (31%) too low and the 3 recombinations 0.28 eV (22%) too high. In rev-vdW-DF2, 29 differences between them of over 0.2 eV (0.87 on average) were 58% off, and 86% had the right sign. So rev-vdW-DF2 missed our pass mark (0.2 eV and 25%, with differences under 50% off and 85% right in sign). RPBE met it. Trends between faces are barely tested. No measured case had a halogen, a precursor or a large ligand, or was on Mo or a silicide.", "In all 26 whole reactions that were checked against tabulated enthalpies (of metal halides, carbonyls and RuO₄), all four methods put the way from the gaseous precursor to the film too far uphill, by a mean 1.6 to 1.9 eV a molecule (47% to 57% of the mean size). Their spread doesn't show this error, and how it's shared among the steps is unknown.", "A random 162 steps were searched again on PET-MAD alone, about three times as hard and from another seed. In rev-vdW-DF2 its top was over 0.1 eV lower (about 14% of a typical barrier) in 24, and that much higher in 11. Only 10 of the lower ones were converged saddles that lead to the products, and those were at most 0.5 eV lower.", "As a test of the program alone, VASP made r²SCAN+rVV10 single points on the same structures for 1099 steps of smaller fragments without spin. Its barriers differed from our DFT code's by a mean 0.004 eV (0.6% of their mean size), and by at most 0.03."], "outcome": "The top is a saddle that was converged on DFT's forces, with a negative curvature along its mode. DFT relaxations from its two sides gave the structures before and after it. Those could stop at 0.05 eV/Å, so either may be a shelf and no true minimum. It's the highest point of a path of several stages, not all of which DFT followed.", "top_above_the_reactants_eV": {"rev-vdW-DF2": 0.7, "r²SCAN+rVV10": 0.71, "optB88-vdW": 0.74, "RPBE": 1.17, "range": "0.47 eV, 57% of their mean size (0.04 eV without RPBE)"}, "reaction_energy_eV": {"rev-vdW-DF2": 0.1, "r²SCAN+rVV10": 0.03, "optB88-vdW": 0.25, "RPBE": 0.41, "range": "0.38 eV, 192% of their mean size (0.22 eV without RPBE)", "signs": "too near zero to tell"}, "rates": {"about": "By transition-state theory, at kT/h over the highest in free energy of the top and the two sides, with no tunnelling, diffusion or count of equivalent paths. Where two fragments meet, a constant is per site, and is to be multiplied by both coverages. The adsorbate's atoms vibrate harmonically on a rigid slab, with imaginary modes and those under 50 cm⁻¹ raised to that, which understates the entropy of what is loosely bound.", "°C": [200, 300, 400], "forward": {"rev-vdW-DF2_zero_point_change_to_the_top_eV": 0.0, "rev-vdW-DF2_prefactor_over_the_top_at_300_°C_per_s": "3.6e+11", "log10_rate_constant_per_s": {"rev-vdW-DF2": [4.0, 5.4, 6.3], "r²SCAN+rVV10": [4.0, 5.3, 6.2], "optB88-vdW": [3.7, 5.0, 6.0], "RPBE": [-1.0, 1.2, 2.7], "range": [5.0, 4.2, 3.6], "range_without_RPBE": [0.3, 0.4, 0.3]}}, "backward": {"rev-vdW-DF2_zero_point_change_to_the_top_eV": 0.02, "rev-vdW-DF2_prefactor_over_the_top_at_300_°C_per_s": "2.7e+12", "log10_rate_constant_per_s": {"rev-vdW-DF2": [5.9, 7.0, 7.8], "r²SCAN+rVV10": [5.0, 6.3, 7.2], "optB88-vdW": [7.1, 8.0, 8.7], "RPBE": [4.2, 5.6, 6.6], "range": [2.9, 2.4, 2.1], "range_without_RPBE": [2.1, 1.7, 1.5]}}}, "in_rev-vdW-DF2": {"apart": {"Al(CH3)3F*": "F to 1 Al", "Al(CH3)3*": "Al to 4 Al and 1 Ti; C to 1 Al (×2)", "F*": "F to 2 Al"}, "along_the_path": {"before": {"eV_against_the_top_on_the_structures_mesh": -0.26, "parting_Al1–F14_Å": 1.83, "bonded": "Al to 1 Al; C to 1 Al; F to 1 Al"}, "top": {"eV_against_the_top_on_the_structures_mesh": 0.0, "parting_Al1–F14_Å": 2.1, "bonded": "Al to 2 Al; C to 1 Al; F to 1 Al and 2 Ti"}, "after": {"eV_against_the_top_on_the_structures_mesh": -0.71, "parting_Al1–F14_Å": 3.98, "bonded": "Al to 3 Al and 1 Ti; C to 1 Al (×2); F to 1 Al and 2 Ti"}}, "at_the_top": {"bonds_to_the_slab_Å": {"Al1–Al(s)": [2.8, 3.11], "C10–Al(s)": [2.17], "F14–Al(s)": [2.01], "F14–Ti(s)": [2.25, 2.27]}, "own_bonds_Å": {"Al1–C2": 1.96, "Al1–C6": 1.99, "Al1–C10": 2.16, "Al1–F14": 2.1}, "bader_charge_e": -1.1, "bader_charges_e": {"Al1": 2.22, "C2": -0.71, "C6": -0.73, "C10": -0.89, "F14": -1.0}, "work_function_eV": {"clean": 4.29, "with_it": 4.02}, "d_band_centre_of_the_bonded_atoms_when_clean_eV": 1.13, "largest_move_of_a_slab_atom_Å": 0.78, "wavenumbers_cm-1": "93i 56 72 82 120 124 150 163 170 174 187 199 258 270 298 411 546 553 582 604 634 676 685 713 1169 1185 1226 1382 1387 1389 1394 1400 1409 2882 2888 2917 2920 2968 2980 3001 3001 3010", "structure_Å": "Al1 0.00 0.00 2.25; C2 1.46 -0.94 3.17; H3 1.64 -1.95 2.78; H4 1.20 -1.04 4.24; H5 2.41 -0.39 3.14; C6 -0.43 1.80 2.99; H7 0.32 2.54 2.71; H8 -0.39 1.66 4.08; H9 -1.42 2.22 2.76; C10 -1.73 -1.23 2.62; H11 -1.72 -0.57 3.51; H12 -1.38 -2.22 2.93; H13 -2.82 -1.32 2.45; F14 0.20 -1.11 0.48; Al(s) -1.81 -1.17 0.45; Al(s) -1.32 1.71 0.01; Ti(s) 0.80 -2.49 -1.23; Ti(s) 0.76 0.24 -1.23"}}, "notes": ["Past the top further bonds part, to give Al(CH3)2* + CH3* + F*, so the path doesn't end at the equation's products, and any backward rate follows only from detailed balance."], "notes_on_the_results": {"doubts": ["The top moves an atom of the slab by 0.78 Å, so it doesn't simply lie on the face as that was cut."]}, "run_times": ["a search for a fragment's poses with the learned potential PET-MAD (98 atoms): 726 s on 16 vCPUs (AMD EPYC).", "a search for a step's saddles with the learned potential PET-MAD (98 atoms): 2,989 s on 16 vCPUs (AMD EPYC).", "rev-vdW-DF2 search for a saddle and its ends in our DFT code, with the learned potential PET-MAD choosing the steps (98 atoms): 1,479 s on 16 vCPUs (AMD EPYC).", "rev-vdW-DF2 relaxation of a slab in our DFT code (84 atoms): 24 s on 16 vCPUs (AMD EPYC).", "rev-vdW-DF2 single point on a slab in our DFT code, with a search for lower electronic states, 3 runs (84 to 98 atoms): 22 to 1,903 s each on 16 vCPUs (AMD EPYC, Intel Xeon).", "r²SCAN+rVV10 single point on a slab in our DFT code, with a search for lower electronic states, 2 runs (84 to 98 atoms): 122 to 162 s each on 16 vCPUs (AMD EPYC).", "optB88-vdW single point on a slab in our DFT code, with a search for lower electronic states, 2 runs (84 to 98 atoms): 37 to 51 s each on 16 vCPUs (AMD EPYC).", "RPBE single point on a slab in our DFT code, with a search for lower electronic states, 2 runs (84 to 98 atoms): 27 to 60 s each on 16 vCPUs (AMD EPYC).", "searches for saddles and their ends with a learned potential, and not DFT (98 atoms): 15 s on one shared H100.", "rev-vdW-DF2 force constants of an adsorbate by finite differences in our DFT code, 3 runs (98 atoms): 503 to 988 s each on 16 vCPUs (AMD EPYC, Intel Xeon)."]}